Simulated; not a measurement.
{"formula": "Pb3AlF9·H2O", "space_group": "P-1", "property": "refractive index and optical absorption", "method": {"name": "r²SCAN by independent particles, moved to HSE06's gap, without excitons, local fields, phonons or spin–orbit coupling", "program": "dft", "known_error": "In our tests on 54 crystals with direct gaps over 1.2 eV, it missed the refractive index measured below the gap by 3% on average, while Abbe numbers were about a quarter too high, and absorption near the edge was often only half the measured."}, "notes": ["If p, d or f levels of Pb form a band edge, spin–orbit coupling mixes them, which can brighten a weak or forbidden transition, though not one that parity forbids, and can shrink the spread between polarisations.", "The onsets share the error of HSE06's gap. In our tests on ten halides of Tl or Pb, HSE06 without spin–orbit coupling missed the measured gap by 0.3 eV on average, either way.", "In our tests on five halides of Tl or Pb, HSE06's gap with the coupling was 0.4 to 1.0 eV narrower than the measured one.", "Coordinates of k are in the reciprocal axes of the conventional cell.", "The remaining notes are on the crystal's structure and ground state.", "The gap of a halide in r²SCAN is typically 25 to 35% too narrow, by our tests.", "With spin–orbit coupling a gap in r²SCAN is usually too narrow, so it needn't be nearer the real one than the gap without."], "caution": "Some of these results are doubtful; see the notes after them.", "structure": {"cell": {"a": 5.645, "b": 5.87, "c": 12.663, "alpha": 99.12, "beta": 93.82, "gamma": 90.72}, "sites": [["Pb", "2i", 0.1884, 0.3775, 0.1343], ["Pb", "2i", 0.2301, 0.989, 0.3834], ["Pb", "2i", 0.2533, 0.5557, 0.6192], ["Al", "2i", 0.3011, 0.1218, 0.8074], ["O", "2i", 0.1605, 0.7207, 0.0174], ["H", "2i", 0.1, 0.8395, 0.0717], ["H", "2i", 0.3287, 0.7603, 0.0144], ["F", "2i", -0.0036, 0.2595, 0.51], ["F", "2i", 0.0256, 0.9842, 0.8336], ["F", "2i", 0.1292, 0.3775, 0.7919], ["F", "2i", 0.1617, 0.369, 0.3278], ["F", "2i", 0.231, 0.0185, 0.664], ["F", "2i", 0.3687, 0.2184, 0.9474], ["F", "2i", 0.4422, 0.7234, 0.2283], ["F", "2i", 0.4654, 0.8616, 0.8076], ["F", "2i", 0.4956, 0.2506, 0.5033]], "relaxed_in": "r²SCAN", "starting_structure": "a measured one from the Crystallography Open Database"}, "values": {"refractive_index_at_long_wavelengths": 1.71, "electronic_permittivity": 2.93, "refractive_index_at_589_nm": 1.74, "birefringence_at_long_wavelengths": 0.008, "birefringence_at_589_nm": 0.009, "abbe_number": 44, "onset_of_direct_absorption_at_1_per_μm_eV": 6.37, "onset_above_band_gap_eV": 0.15, "onset_of_direct_absorption_at_10_per_μm_eV": 6.73, "direct_absorption_at_589_nm_per_μm": 0, "efficiency_of_an_ideal_solar_cell_0.5_μm_thick_by_direct_absorption_percent": 0.0}, "measured": ["Measured: refractive index 1.694 (aravaipaite, single crystal, at 589 nm, greatest principal value).", "Measured: refractive index 1.69 (aravaipaite, single crystal, at 589 nm, middle principal value)."], "ground_state": {"method": "r²SCAN", "program": "dft", "energy_above_hull_meV_per_atom": 0, "magnetic_order": "none"}, "notes_on_the_results": {"notes": ["Every transition is moved up by 0.92 eV, which makes the least direct gap 6.28 eV, as in HSE06. The band gap in HSE06 is 6.22 eV, and without phonons nothing is absorbed between the two.", "The transition across r²SCAN's least direct gap, at the zone-boundary point k = (0, 0, 0.5), is forbidden or nearly so: its Kane energy 2|p|²/m is under 0.01 eV. The first transition at that point whose mean Kane energy is 1 eV or more lies 0.24 eV higher.", "Some polarisation reaches 1 per μm at 6.33 eV, and at 6.52 eV all of them do, a spread of 0.18 eV. The first polarisation lies at 8° from c and the last at 46° from a, 82° apart.", "Up to 13 eV, the mean ε₂, smoothed, has peaks of 3.8 at 7.2 eV and 5.0 at 8.9 eV.", "Spin–orbit coupling, which is left out, narrows the least direct gap by 0.53 eV, and may move the onsets by as much."]}, "run_times": {"this_property": ["HSE06 single point with band energies (32 atoms, 16 k-points, bands at 4 k-points): 47 s on 16 vCPUs (AMD EPYC).", "r²SCAN single point with independent-particle optics, 2 runs (32 atoms, 50 k-points): 19 s (1 k-point for the optics, 59 empty bands) and 7.3 min (91 empty bands) on 16 vCPUs (AMD EPYC).", "Together these used 2.2 vCPU-hours."]}}